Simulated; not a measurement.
{"formula": "RhPt2Zn", "space_group": "P4/mmm", "property": "electric field gradients and quadrupole couplings", "method": {"name": "r²SCAN", "program": "dft", "known_error": "These runs use's own PAW data, which differ from the ground state's."}, "notes": ["The gradients are for atoms at rest. Vzz is the tensor's principal value of largest size. A coupling is the size of eQVzz/h, for the isotope's tabulated quadrupole moment Q (Stone, IAEA, INDC(NDS)-0833, 2021).", "Spin–orbit coupling is left out, which can move the gradients at and beside Pt. In our tests it moved some heavy elements' by next to nothing, and Bi's in Bi₂Se₃ by over half.", "We haven't compared a gradient at Pt with measurement, so the known error doesn't cover it."], "caution": "Some of these results are doubtful; see the notes after them.", "values": {"sites": {"Rh": {"Vzz_1e21_V_per_m2": -1.46, "asymmetry": 0.0}, "Pt": {"Vzz_1e21_V_per_m2": -8.14, "asymmetry": 0.09, "Vzz_axis": "at right angles to c"}, "Zn": {"Vzz_1e21_V_per_m2": 0.39, "asymmetry": 0.0, "isotope": "67Zn", "quadrupole_coupling_size_MHz": 1.14, "highest_NQR_line_MHz": 0.343}}}, "structure": {"cell": {"a": 3.83, "c": 3.928}, "sites": [["Rh", "1a", 0, 0, 0], ["Pt", "2e", 0, 0.5, 0.5], ["Zn", "1c", 0.5, 0.5, 0]], "relaxed_in": "r²SCAN", "starting_structure": "a calculated one from the Alexandria database"}, "ground_state": {"method": "r²SCAN", "program": "dft", "energy_above_hull_meV_per_atom": 37, "magnetic_order": "none"}, "notes_on_the_results": {"notes": ["Among the atoms of Pt, Vzz lies along 2 different directions.", "By Löwdin's projections in the DFT code, Pt's d orbitals hold 9.02 electrons, and dxy + dx²−y² − (dxz + dyz)/2 − dz² is +0.08, with z along the axis of Vzz. These counts move charge from anions to cations, so they compare only between sites with like neighbours, and to about 0.03 electron. A positive imbalance makes Vzz more positive, but uneven p orbitals, which aren't counted, often outweigh it.", "The gradient at Pt is what is left of large parts that cancel.", "At Rh and Zn, a coarser mesh of k-points may change the gradient by up to a quarter, or by 0.04 × 10²¹ V/m² where it is small.", "The remaining notes are on the crystal's structure and ground state.", "The crystal lies 37 meV per atom above another structure of this formula, one from Alexandria in space group Cmmm."]}, "run_times": {"this_property": ["r²SCAN single point with electric field gradients (4 atoms, 17,100 k-points): 3.0 min on 4 vCPUs (Intel Xeon).", "r²SCAN single point with electric field gradients on a coarser k-mesh as a check (4 atoms, 6,750 k-points): 32 s on 4 vCPUs (Intel Xeon).", "r²SCAN single point (4 atoms, 3,456 k-points): 24 s on 4 vCPUs (AMD EPYC).", "Together these used 16 vCPU-minutes."]}}